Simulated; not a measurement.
{"formula": "Ba(ClO4)2", "space_group": "Fddd", "property": "spin–orbit splittings at the band edges", "method": {"name": "r²SCAN with spin–orbit coupling", "program": "dft", "known_error": "In our tests on 11 semiconductors with no atom heavier than tellurium, r²SCAN's split-off energies were typically 5% under the measured ones (in Carrier and Wei, arXiv:cond-mat/0403409), while its gaps are usually too narrow, and its spin splittings have had only one test against measurement (Sakano et al., arXiv:1205.3005)."}, "notes": ["The bands, and so the gap, were made self-consistent with spin–orbit coupling, with no atom moved.", "The crystal has an inversion, which with time reversal keeps every level twofold, so no band's spins are split.", "The remaining notes are on the crystal's structure and ground state.", "The gap in r²SCAN is typically 20 to 30% too narrow, by our tests."], "structure": {"origin_choice": 2, "cell": {"a": 7.28, "b": 11.703, "c": 14.398}, "sites": [["Ba", "8a", 0.125, 0.125, 0.125], ["Cl", "16f", 0.125, 0.4283, 0.125], ["O", "32h", 0.0318, 0.2478, 0.8557], ["O", "32h", 0.0877, 0.3534, 0.2042]], "relaxed_in": "r²SCAN", "starting_structure": "a measured one from the Crystallography Open Database"}, "values": {"r²SCAN_gap_without_the_coupling_eV": 6.71, "r²SCAN_gap_with_the_coupling_eV": 6.72, "valence_top_at": "Γ", "conduction_bottom_at": "Γ", "valence_spin_splitting_meV": 0, "valence_spin_splitting_coefficient_α_eV_Å": 0, "conduction_spin_splitting_meV": 0, "conduction_spin_splitting_coefficient_α_eV_Å": 0}, "ground_state": {"method": "r²SCAN", "program": "dft", "energy_above_hull_meV_per_atom": 81, "magnetic_order": "none"}, "notes_on_the_results": {"notes": ["Without the coupling, neither edge is a threefold level that lies clear of the other bands, so no split-off energy is given."]}, "run_times": {"this_property": ["r²SCAN+SOC single point with band energies (22 atoms, 32 k-points, with a search for the band edges over many further k-points): 23 s on 16 vCPUs (AMD EPYC)."]}}